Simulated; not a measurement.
{"formula": "CeNi2Zn", "space_group": "P6_3/mmc", "property": "a calculation that gave no result", "of": {"calculation": "a metal's optical spectrum", "settings": {"wavelength": 633, "thickness": 10, "windows": true}}, "method": {"name": "a metal's optical spectrum, for the crystal as relaxed in r²SCAN", "program": "dft"}, "notes": ["The remaining notes are on the crystal's structure and ground state.", "r²SCAN leaves the 4f electron of trivalent Ce at the Fermi level, which can make an insulator a metal. A partly filled 4f shell has several states in r²SCAN, and a calculation can end in one that is up to 0.1 eV per atom above the lowest.", "r²SCAN can give a metal moments that are too large, or that the real one lacks, and can choose the wrong order."], "caution": "The crystal's structure or ground state is in some doubt; see the notes after the results.", "structure": {"cell": {"a": 5.147, "c": 16.073}, "sites": [["Ce", "2c", "1/3", "2/3", 0.25], ["Ce", "4f", "1/3", "2/3", 0.0482], ["Ni", "12k", 0.168, 0.336, 0.6255], ["Zn", "2a", 0, 0, 0], ["Zn", "2b", 0, 0, 0.25], ["Zn", "2d", "1/3", "2/3", 0.75]], "relaxed_in": "r²SCAN", "starting_structure": "a measured one from the Crystallography Open Database"}, "ground_state": {"method": "r²SCAN", "program": "dft", "energy_above_hull_meV_per_atom": 46, "magnetic_order": "ferrimagnetic"}, "notes_on_the_results": {"notes": ["It was stopped before it finished.", "The remaining notes are on the crystal's structure and ground state.", "Relaxing the crystal in its magnetic order failed or led to another order, so its structure is not its own minimum.", "A distortion to a lower symmetry shifts atoms by up to 0.01 Å, which is averaged out in the structure that is given."]}, "run_times": {"this_calculation": ["r²SCAN single point with independent-particle optics, with its SCF unconverged, 2 runs (24 atoms, 240 k-points, 244 empty bands, spin-polarised): 52 to 77 min each on 16 vCPUs.", "r²SCAN single point with independent-particle optics, out of memory (24 atoms, 240 k-points, 244 empty bands, spin-polarised): 1 s on 16 vCPUs (AMD EPYC).", "Together these used 35 vCPU-hours."]}}